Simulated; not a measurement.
{"formula": "IrNb3S6", "space_group": "P6_322", "property": "Mössbauer parameters", "of": {"nucleus": "193Ir"}, "method": {"name": "r²SCAN", "program": "dft", "known_error": "These runs use's own PAW data, which differ from the ground state's."}, "notes": ["Spin–orbit coupling is left out, which can move the gradients at and beside Ir. In our tests it moved some heavy elements' by next to nothing, and Bi's in Bi₂Se₃ by over half."], "structure": {"cell": {"a": 5.789, "c": 11.943}, "sites": [["Ir", "2c", "1/3", "2/3", 0.25], ["Nb", "2a", 0, 0, 0], ["Nb", "4f", "1/3", "2/3", 0.5033], ["S", "12i", 0.001, 0.3323, 0.8683]], "relaxed_in": "r²SCAN", "starting_structure": "a calculated one from the Open Quantum Materials Database"}, "values": {"sites": {"Ir": {"isomer_shift_mm_per_s": -1.49, "quadrupole_splitting_mm_per_s": -0.76, "Vzz_1e21_V_per_m2": -4.94, "asymmetry": 0, "Vzz_axis": "along c"}}}, "ground_state": {"method": "r²SCAN", "program": "dft", "energy_above_hull_meV_per_atom": 29, "magnetic_order": "none"}, "notes_on_the_results": {"notes": ["The parameters are for atoms at rest. Velocities are for the γ ray of 73 keV. The splitting has the sign of eQVzz, for the ground level's tabulated quadrupole moment Q of +751 mb (Stone, IAEA, INDC(NDS)-0833, 2021).", "By Löwdin's projections in the DFT code, Ir's d orbitals hold 7.90 electrons, and dxy + dx²−y² − (dxz + dyz)/2 − dz² is +0.05, with z along the axis of Vzz. These counts move charge from anions to cations, so they compare only between sites with like neighbours, and to about 0.03 electron. A positive imbalance makes Vzz more positive, but uneven p orbitals, which aren't counted, often outweigh it.", "The isomer shift is against Ir metal, from the density at the nucleus by a straight line that is fitted to the measured shifts of 7 sites. So few sites make the known error itself unsure, and five of them are complex ions, which we calculated in salts of our own choice."]}, "run_times": {"this_property": ["r²SCAN single point with electric field gradients (20 atoms, 726 k-points): 3.2 min on 4 vCPUs (Intel Xeon).", "r²SCAN single point with electric field gradients on a coarser k-mesh as a check (20 atoms, 405 k-points): 1.7 min on 4 vCPUs (Intel Xeon).", "r²SCAN single point (20 atoms, 405 k-points): 15 s on 16 vCPUs (AMD EPYC).", "Together these used 24 vCPU-minutes."]}}